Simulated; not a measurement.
{"formula": "B2CS", "space_group": "I-42d", "property": "point defect", "of": {"defect": "interstitial C"}, "method": {"name": "r²SCAN supercell at one k-point, searched from several starting structures in PBEsol, corrected for its size, and set against HSE06's band edges", "program": "VASP 6.6.1, with our DFT code for the band edges and the permittivity, and pydefect 0.10.1 for the correction"}, "notes": ["Charges from +4 to 0 were calculated, in a supercell of 96 atoms whose images lie 9.7 Å apart. There, at one mean-value k-point, away from Γ, VASP relaxed 28 defect structures with PBEsol, and then, with r²SCAN, the best at each charge that the defect held. A relaxation stops, often at its first step in the second functional, once it is predicted to gain under 4 meV more in the first or 8 meV in the second, and that gain is counted. One that runs out of steps may have up to 50 meV left. The size correction (after Kumagai and Oba) uses a static permittivity of 8.2 to 9.3 by axis.", "The remaining notes are on the crystal's structure and ground state.", "The gap in r²SCAN is typically 20 to 30% too narrow, by our tests."], "caution": "Some of these results are doubtful; see the notes after them.", "values": {"host_band_gap_eV": 2.22, "stable_charges": [2, 1, 0], "further_charges_may_be_stable": true, "transition_levels": [{"charges": "+2/+1", "above_valence_band_eV": 0.01, "below_conduction_band_eV": 2.21}, {"charges": "+1/0", "above_valence_band_eV": 0.91, "below_conduction_band_eV": 1.32}], "formation_energy_with_fermi_level_at_valence_band_top_eV": {"+2": 4.11, "+1": 4.12, "0": 5.02}, "formation_energy_with_fermi_level_in_mid_gap_eV": 5.02, "growth_for_these_energies": {"favours_the_defect": "most", "chemical_potentials_from_elements_at_0_K_eV": {"C": 0.0}, "in_equilibrium_with": ["the phases into which the crystal would decompose, in its place", "elemental C"]}, "unpaired_electrons": {"+2": 0, "+1": 1, "0": 2}, "capture_of_a_carrier": {"charge_before": 1, "captures": "electron", "zero_phonon_line_eV": 1.32, "relaxation_energy_eV": 0.32, "mean_phonon_energy_meV": 104, "huang_rhys_factor": 3.1, "classical_barrier_to_nonradiative_capture_eV": 0.78, "emission_peak_if_radiative_eV": 1.0, "emission_width_at_300_K_eV": 0.44}}, "structure": {"cell": {"a": 4.149, "c": 8.201}, "sites": [["B", "8d", 0.1853, 0.25, 0.125], ["C", "4a", 0, 0, 0], ["S", "4b", 0, 0, 0.5]], "relaxed_in": "r²SCAN", "starting_structure": "a calculated one from the Alexandria database"}, "ground_state": {"method": "r²SCAN", "program": "our DFT code", "energy_above_hull_meV_per_atom": 75, "magnetic_order": "none"}, "notes_on_the_results": {"notes": ["Aligned by the mean electrostatic potential, HSE06's valence-band top lies 0.47 eV below r²SCAN's, and its conduction-band bottom 0.12 eV above r²SCAN's, whose gap is 1.63 eV with the supercell's settings. Unless it is said below, a deep level stays put while those edges move, so its depth changes by that edge's shift.", "At a charge of +2, it has 1 C at 1.31 Å and 2 B at 1.57 Å. At a charge of +1, with one unpaired electron and 67% of the atoms' spin on two C, it has 1 C at 1.34 Å and 2 B at 1.55 Å. At a charge of 0, with two unpaired electrons and 67% of the atoms' spin on two C, it has 1 C at 1.38 Å and 2 B at 1.52 Å.", "These energies put the crystal 75 meV per atom above its competing phases of other formulas, so it is taken as level with them, which narrows the chemical potentials' range or fixes them.", "At a charge of +1 the defect can capture an electron from the conduction-band bottom, which frees 1.32 eV. The atoms then move, by 0.9 amu^½ Å in mass-weighted distance, and give 0.32 eV to phonons, so the emission peaks at 1.00 eV. Of that relaxation, 0.04 eV is the correction for the cell's size, mostly for the ions' polarisation beyond it. The motion and its forces are only those within the cell. By the forces that set off that motion, the phonons' mean energy is 104 meV, and so the Huang–Rhys factor is 3.1. That makes the band 0.43 eV wide at half its height in the cold, and 0.44 eV at 300 K. The two states' parabolas cross 0.78 eV up, which is the classical barrier to capture without light. Any error in HSE06's gap passes into these energies. Stiff modes rule the phonons' mean energy, so the Huang–Rhys factor is a lower bound. In our tests in GaN, this method's emission peaks were 0.15 to 0.9 eV too low.", "No run was made at a negative charge, since the search stops where PBEsol shows no level of the defect's own for more electrons, so such a state isn't ruled out. That near the valence-band top, and at so high a charge, (+2/+1) may not lie in the gap at all, given the error of the correction for the cell's size.", "No growth is in equilibrium with so unstable a crystal. Its own atoms' chemical potentials are on average 0.07 eV higher than those that are used, and one element's may be many times that, which would shift the formation energies, but not the levels.", "The level (+2/+1) lies inside r²SCAN's own valence band, and would leave the gap if it moved with that edge to HSE06's. Each charge's spin was chosen at a k-point that splits degenerate levels, and in PBEsol unless another came close there, so a higher one may be the true one. Only its likeliest places were calculated, so a lower one may have been missed. Only the nearest neighbours are listed, so longer bonds may be left out."], "on_the_method": {"known_error": "This sort of defect wasn't checked systematically, but donors' levels deeper than 0.1 eV were 0.4 eV from measured ones on average, and anion vacancies' 0.6 eV; formation energies were 0.5 eV off for Schottky and Frenkel pairs, nearly all in halides, and a like calculation of neutral oxygen vacancies was 0.8 eV off."}}, "run_times": {"this_property": ["Our DFT code, r²SCAN single point (8 atoms, 128 k-points): 4 s on 4 vCPUs (Intel Xeon).", "Our DFT code, HSE06 single point with band energies (8 atoms, 147 k-points, bands at 1 k-point): 2.6 min on 16 vCPUs (Intel Xeon).", "Our DFT code, r²SCAN single point with band energies (8 atoms, 245 k-points, bands at 4 k-points): 5 s on 4 vCPUs (Intel Xeon).", "Our DFT code, r²SCAN DFPT Γ-point phonons, permittivity and Born charges with their ground state (8 atoms, 200 k-points, 11×11×11 k-mesh for the density and further k-points of its own for the field's response): 18 s on 16 vCPUs (AMD EPYC).", "pydefect, finite-size charge corrections, 21 runs: 2 to 3 s each on 4 vCPUs (AMD EPYC), summing to 48 s.", "Its runs, timed or not, include those on the perfect crystal, and any on an element, but not those behind its hull of competing phases."]}}